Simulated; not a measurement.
{"formula": "CsH5P2O6", "space_group": "C2/c", "property": "Bader charges", "method": {"name": "r²SCAN, with Bader's analysis of the density", "program": "our DFT code", "known_error": "In our tests on over 100 crystals, our DFT code's and VASP's mean charges of an element differed by 0.01 e in the median, and by about 0.3 e at most, in perchlorates, where our DFT code's match a calculation with all the electrons."}, "notes": ["Sites are numbered by element in the order of the structure's list, and are given only where an element's atoms differ by 0.05 e or more.", "A Bader charge is not an oxidation state: in a salt it's usually smaller, and in an alloy it also counts how the atoms share the space.", "Our own script averages the atoms' charges, and gives any maximum of the density on a bond between two like atoms of a non-metal or metalloid to those atoms.", "The remaining notes are on the crystal's structure and ground state.", "The gap in r²SCAN is typically 20 to 30% too narrow, by our tests."], "structure": {"cell": {"a": 10.235, "b": 12.148, "c": 6.894, "beta": 119.06}, "sites": [["Cs", "4e", 0, 0.182, 0.25], ["H", "4e", 0, 0.9011, 0.25], ["H", "8f", 0.1396, 0.3449, 0.8696], ["H", "8f", 0.1879, 0.4325, 0.404], ["P", "8f", 0.2329, 0.4049, 0.0609], ["O", "8f", 0.1129, 0.0984, 0.9245], ["O", "8f", 0.1712, 0.4742, 0.518], ["O", "8f", 0.225, 0.3587, 0.2572]], "relaxed_in": "r²SCAN", "starting_structure": "a calculated one from the Materials Cloud three-dimensional crystals database, as copied in the data set Massive Atomic Diversity"}, "values": {"mean_charges_e": {"Cs": 0.93, "H": 0.17, "P": 3.67, "O": -1.52}, "charges_of_unlike_sites_e": {"H1": 0.67, "H2": -0.59, "H3": 0.67, "O1": -1.52, "O2": -1.48, "O3": -1.55}, "mean_basin_volumes_Å3": {"Cs": 37.2, "H": 5.2, "P": 3.8, "O": 18.9}}, "ground_state": {"method": "r²SCAN", "program": "our DFT code", "energy_above_hull_meV_per_atom": 19, "magnetic_order": "none"}, "run_times": {"this_property": ["Our DFT code, r²SCAN single point with Bader charges (28 atoms, 96 k-points): 11 s on 16 vCPUs (AMD EPYC)."]}}